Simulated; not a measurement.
{"formula": "Ba2Ag2US5", "space_group": "C2/m", "property": "magnetic ordering temperature, exchange couplings and magnons", "method": {"name": "r²SCAN+rVV10 fit to collinear orders' energies, with a classical Monte Carlo", "program": "The DFT code and UppASD 6.0.2", "known_error": "Our tests had too few crystals with such spins to give its error."}, "notes": ["These values belong to the calculated collinear order, which may well not be the real one, and another order would have others.", "The couplings are from the energies of collinear orders, with the relaxed crystal held. 14 runs were made, in cells of up to 40 atoms. The k-meshes have 18 to 60 points.", "The Curie–Weiss temperature is much rougher than an ordering temperature, and can have the wrong sign where couplings compete.", "With the same couplings, quantum spins S would have mean-field and Curie–Weiss temperatures (S + 1)/S times as large as these classical ones.", "The remaining notes are on the crystal's structure and ground state.", "A partly filled 5f shell has several states in r²SCAN, and a calculation can end in one that is up to 0.1 eV per atom above the lowest, with another gap and another ranking of the magnetic orders.", "The ground state's moments on uranium are the spins alone, without the orbital moments that spin–orbit coupling brings. The real moments on uranium, and their order, may be quite different, or they may vanish.", "r²SCAN puts the filled 5f levels of uranium too high and the empty ones too low, so the real gap may be much wider than r²SCAN's.", "r²SCAN+rVV10 can choose the wrong magnetic order, or give one to a crystal that really has none."], "caution": "Some of these results are doubtful; see the notes after them.", "values": {"curie_temperature_K": null}, "structure": {"cell": {"a": 13.864, "b": 4.188, "c": 9.906, "beta": 119.06}, "sites": [["Ag", "4i", 0.4205, 0, 0.6785], ["Ba", "4i", 0.1666, 0, 0.7243], ["U", "2a", 0, 0, 0], ["S", "2d", 0, 0.5, 0.5], ["S", "4i", 0.1672, 0, 0.2896], ["S", "4i", 0.3913, 0, 0.0578]], "relaxed_in": "r²SCAN+rVV10", "starting_structure": "a calculated one, made by putting other elements into a structure from the Materials Project or the Crystallography Open Database and relaxing it with the learned potential PET-OMat"}, "ground_state": {"method": "r²SCAN+rVV10", "program": "dft", "energy_above_hull_meV_per_atom": 0, "magnetic_order": "ferromagnetic", "kind_of_order_is_decided_in_this_method": false}, "notes_on_the_results": {"notes": ["Those differ slightly, which adds to the error of any difference between the runs, and can by itself fail a check.", "The fit is too poor for any of the figures below to be given as a value. Such a misfit comes from couplings of more than two spins, from orbitals that are filled differently in different orders, or from longer couplings than could be fitted.", "They are fitted to E = −Σ J e·e over pairs of unit vectors, so a positive J favours parallel spins. There are 4 couplings, out to 9.2 Å, which take in those of longer bonds. Of the couplings, 3 are too small to tell from none, and taken as none. The fit misses the energies by 1.4 meV per spin, where those energies span 15 meV per spin. The spins are U 2.0 μB, by the orders' net moments. Spin–orbit coupling is left out, and the functional describes the f moments of U badly, so what follows may be far from the truth.", "The chief couplings in meV, each with the first atom's number of such neighbours: U–U +6.39 (2 at 4.19 Å).", "All of one atom's couplings add up to: U +12.8 meV.", "In the model this order is stable against every small turn, so no spiral, canting or other order lies lower.", "In a classical Monte Carlo (UppASD) it orders at 1.5 K, against 49 K in mean field. Its couplings of over a twentieth of the strongest join the spins only into chains. The Monte Carlo's figure then rests on what little holds the order together, and on the shape of the sample that was simulated, so it isn't given as a value. Whether and where the real crystal orders would also depend on quantum fluctuations and on the anisotropy, which is left out. The Curie–Weiss temperature is +49 K for these classical spins.", "Magnons, by UppASD's linear spin-wave theory without anisotropy: their band is 26 meV wide, and some spins twist almost freely, at least in one direction, so no stiffness is given for the long waves.", "The remaining notes are on the crystal's structure and ground state.", "The magnetic order is undecided, since the lowest states are too close to rank with confidence.", "The gap depends on the order: in r²SCAN+rVV10 and on the same k-points, another state, with opposed spins and no net moment, has a gap that is 0.06 eV wider."]}, "run_times": {"this_property": ["r²SCAN+rVV10 single point, 2 runs (20 atoms, 48 k-points, spin-polarised): 77 s to 2.7 min each on 16 vCPUs (Intel Xeon).", "r²SCAN+rVV10 single point, 12 runs (spin-polarised): from 19 s (20 atoms, 48 k-points) to 6.3 min (40 atoms, 24 k-points) on 16 vCPUs (Intel Xeon), summing to 24 min.", "UppASD, classical Heisenberg Monte Carlo temperature scan with the model's ground state and spin waves (1 spin and 1 coupling per cell, supercells of some thousands of spins): 31 s on 16 vCPUs (AMD EPYC).", "Together these used 7.7 vCPU-hours."]}}